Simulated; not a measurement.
{"formula": "BaLa2In2O7", "space_group": "P4_2/mnm", "property": "point defect", "of": {"defect": "Co on In's site"}, "method": {"name": "r²SCAN supercell at one k-point, searched from several starting structures in PBEsol, corrected for its size, and set against HSE06's band edges", "program": "VASP 6.6.1, with our DFT code for the band edges and the permittivity, and pydefect 0.10.1 for the correction", "known_error": "Twenty-nine levels of Ti to Cu, nearly all in tetrahedral semiconductors, were 0.2 eV from measured ones on average, but both in gaps of over 3.5 eV were 0.8 too high; formation energies were 0.5 eV off for Schottky and Frenkel pairs, nearly all in halides, and a like calculation of neutral oxygen vacancies was 0.8 eV off."}, "notes": ["An electron that might trap itself beside it wasn't sought. Only the nearest neighbours are listed, so longer bonds may be left out.", "The remaining notes are on the crystal's structure and ground state.", "The gap in r²SCAN is typically 20 to 30% too narrow, by our tests."], "caution": "Some of these results are doubtful; see the notes after them.", "values": {"stable_charges": null, "transition_levels": null, "formation_energy_with_fermi_level_at_valence_band_top_eV": null, "formation_energy_with_fermi_level_in_mid_gap_eV": null}, "structure": {"cell": {"a": 5.942, "c": 20.798}, "sites": [["Ba", "4f", 0.2421, 0.2421, 0], ["La", "8j", 0.2257, 0.2257, 0.1846], ["In", "8j", 0.2424, 0.2424, 0.3989], ["O", "4e", 0, 0, 0.0914], ["O", "4e", 0, 0, 0.3679], ["O", "4g", 0.2969, 0.7031, 0], ["O", "8h", 0, 0.5, 0.1131], ["O", "8j", 0.3136, 0.3136, 0.29]], "relaxed_in": "r²SCAN", "starting_structure": "a measured one from the Crystallography Open Database"}, "ground_state": {"method": "r²SCAN", "program": "our DFT code", "energy_above_hull_meV_per_atom": 0, "magnetic_order": "none"}, "notes_on_the_results": {"notes": ["Charges from +4 to −4 were calculated, in a supercell of 96 atoms whose images lie 8.4 Å apart. There, at one mean-value k-point, away from Γ, VASP relaxed 45 defect structures with PBEsol, and then, with r²SCAN, the best at each charge that the defect held. A relaxation stops, often at its first step in the second functional, once it is predicted to gain under 4 meV more in the first or 8 meV in the second, and that gain is counted. One that runs out of steps may have up to 50 meV left. The size correction (after Kumagai and Oba) uses a static permittivity of 22.", "The band edges are HSE06's, by our DFT code, 4.1 eV apart. Aligned by the mean electrostatic potential, HSE06's valence-band top lies 0.65 eV below r²SCAN's, and its conduction-band bottom 0.17 eV above r²SCAN's, whose gap is 3.27 eV with the supercell's settings. Unless it is said below, a deep level stays put while those edges move, so its depth changes by that edge's shift.", "The defect's levels aren't settled, since at a charge of −2 and −3 a run didn't finish or didn't settle.", "The study goes on without counting those runs of the defect, so none of the numbers below is settled. That leaves no calculated state at a charge of −2 and −3, though one there may be stable. It may lie far lower, so any formation energy below may be far too high, and any charge beyond those that were calculated is a guess. As the Fermi level rises through the gap, the defect's charge goes from +2 to +1, then 0, then −1. (+2/+1) lies 0.76 eV above the valence-band top and 3.33 eV below the conduction-band bottom. (+1/0) lies 1.35 eV above the valence-band top and 2.73 eV below the conduction-band bottom. (0/−1) lies 2.21 eV above the valence-band top and 1.88 eV below the conduction-band bottom.", "At a charge of 0, with four unpaired electrons and 76% of the atoms' spin on one Co, it has 6 O at 1.84 to 2.53 Å, where In had 6 O at 2.12 to 2.34 Å. At a charge of −1, with three unpaired electrons and 89% of the atoms' spin on one Co, it has 6 O at 2.07 to 2.30 Å, where In had 6 O at 2.12 to 2.34 Å. At a charge of +1, with one unpaired electron and 78% of the atoms' spin on one Co, it has 6 O at 1.87 to 2.03 Å, where In had 6 O at 2.12 to 2.34 Å. At a charge of +2, with two unpaired electrons and 74% of the atoms' spin on one Co, it has 6 O at 1.73 to 1.98 Å, where In had 6 O at 2.12 to 2.34 Å.", "Formation energy, not settled: 0.68 eV with the Fermi level in mid-gap (−1.42 eV at the valence-band top and −1.19 eV at the conduction-band bottom), under the conditions of growth that favour the defect most, with chemical potentials, counted from the elements at 0 K, of 0.00 eV for Co and −1.10 eV for In, in equilibrium with solid LaInO₃ from the Materials Project, solid Ba₂CoInO₅ from our own calculations and solid La₂O₃ from the Materials Project. Where the energy is below zero, the defect would form until it had moved the Fermi level.", "At a charge of −1 the defect can capture a hole from the valence-band top, which frees 2.21 eV. Its luminescence isn't settled, since its levels aren't, so these numbers are only for information. The atoms then move, by 3.2 amu^½ Å in mass-weighted distance, and give 0.90 eV to phonons, so the emission peaks at 1.31 eV. Of that relaxation, 0.18 eV is the correction for the cell's size, mostly for the ions' polarisation beyond it. The motion and its forces are only those within the cell. By the forces that set off that motion, the phonons' mean energy is 58 meV, and so the Huang–Rhys factor is 16. That makes the band 0.54 eV wide at half its height in the cold, and 0.60 eV at 300 K. The two states' parabolas cross 0.47 eV up, which is the classical barrier to capture without light. Any error in HSE06's gap passes into these energies.", "At a charge of −2, −3 and −4 at least one starting structure didn't settle, or rearranged the whole cell, and is left out. Where Co has a partly filled d or f shell, its levels are less sure, since r²SCAN misplaces such a shell. The spin isn't settled, since with no unpaired electrons the charge of 0 lies only about 0.07 eV higher than with four."]}, "run_times": {"this_property": ["Our DFT code, r²SCAN single point (48 atoms, 16 k-points): 24 s on 4 vCPUs (AMD EPYC).", "Our DFT code, HSE06 single point with band energies (48 atoms, 16 k-points, bands at 1 k-point): 5.1 min on 32 vCPUs (AMD EPYC).", "Our DFT code, r²SCAN single point with band energies (48 atoms, 36 k-points, bands at 4 k-points): 16 s on 16 vCPUs (AMD EPYC).", "Our DFT code, r²SCAN DFPT Γ-point phonons, permittivity and Born charges with their ground state (48 atoms, 16 k-points, further k-points of its own for the field's response): 3.8 min on 16 vCPUs (AMD EPYC).", "pydefect, finite-size charge corrections, 47 runs: 2 to 3 s each on 4 vCPUs, summing to 2.0 min.", "Its runs, timed or not, include those on the perfect crystal, and any on an element, but not those behind its hull of competing phases."]}}